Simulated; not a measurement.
{"formula": "Nd3SbO7", "space_group": "Cmcm", "property": "phonon spectrum", "method": {"name": "harmonic phonons by finite displacements in r²SCAN", "program": "Our DFT code for the forces and phonopy 4.13 for the interpolation, with our own scripts for the force constants and sums", "known_error": "In our tests of r²SCAN on insulators without moments, the highest optical frequency at Γ, without any longitudinal shift, was typically 1.3% from the measured one (91 crystals) and the entropy at 298 K 1.2% (62), with nine in ten within about 6 and 4%, but one soft polar mode was 30% too low."}, "notes": ["The force constants are from frozen waves at 6 distinct wavevectors, on a superlattice that is at least 13 Å across.", "The LO–TO splitting is from Born charges and ε∞ found by perturbation theory in our DFT code with r²SCAN.", "The sums over the modes are given whether or not the crystal survives to each temperature, and leave out anharmonicity and thermal expansion.", "The sums also lack the part of the 4f electrons that are held in the core.", "An instability between the calculated wavevectors could be missed, as could a weak one to a uniform strain.", "The Debye temperature is that of a Debye spectrum with the same mean frequency, and can lie far from the usual one, which rests on the sound waves.", "The dispersion's lines are in the reciprocal axes of the conventional cell, and run from Γ up to the wave that doubles the primitive cell. A point with * is interpolated, which is least sure for the lowest branches, and can make a real mode imaginary. At ζ = 0 the longitudinal modes have their shift for that direction.", "Wavevectors q are in the reciprocal axes of the conventional cell. After ≡ comes the shortest equivalent one.", "Our tests of these vibrations against measurement had no crystal with a partly filled 4f shell in the core.", "The values leave out spin–orbit coupling.", "The remaining notes are on the crystal's structure and ground state.", "Nd is calculated as trivalent, with its 4f electrons held in the core, so their moment and levels are left out. Its PAW file is pslibrary's, regenerated with an added f projector that was set by agreement with VASP.", "The gap in r²SCAN is usually too narrow, but the 4f levels that are left out, above all Pr's and Tb's, can really lie inside a wide gap, and make the real one narrower still.", "The ground state's values with spin–orbit coupling are our DFT code's without it, plus the changes that VASP finds in r²SCAN, since our DFT code can't add it with our PAW files that hold 4f electrons in the core."], "structure": {"cell": {"a": 7.664, "b": 10.884, "c": 7.712}, "sites": [["Nd", "4a", 0, 0, 0], ["Nd", "8g", 0.2338, 0.2669, 0.25], ["Sb", "4b", 0, 0.5, 0], ["O", "4c", 0, 0.1344, 0.25], ["O", "4c", 0, 0.4391, 0.25], ["O", "4c", 0, 0.8703, 0.25], ["O", "16h", 0.19, 0.3782, 0.5282]], "relaxed_in": "r²SCAN", "starting_structure": "a calculated one from the Materials Project"}, "values": {"has_imaginary_modes": false, "highest_frequency_cm-1": 733, "optical_frequencies_at_gamma_cm-1": [27, 32, 89, 94, 97, 99, 124, 127, 132, 132, 132, 148, 154, 157, 166, 171, 178, 180, 182, 188, 196, 224, 236, 244, 252, 265, 278, 283, 284, 299, 326, 327, 330, 338, 345, 346, 346, 355, 365, 375, 376, 377, 392, 402, 430, 443, 444, 446, 458, 487, 495, 517, 531, 561, 562, 575, 603, 614, 626, 640, 664, 686, 733], "frequencies_at_zone_boundary_cm-1": {"q = (1, 0, 0) ≡ (0, 1, 0)": [23, 52, 63, 88, 91, 92, 98, 100, 101, 108, 114, 126, 131, 131, 141, 142, 151, 162, 169, 172, 175, 186, 198, 201, 231, 235, 241, 272, 273, 280, 286, 287, 303, 307, 328, 338, 344, 348, 355, 358, 362, 364, 376, 387, 392, 400, 401, 414, 419, 439, 474, 490, 493, 495, 529, 529, 536, 559, 579, 586, 632, 669, 676, 680, 692, 728], "q = (0, 0, 1/2)": [31, 31, 72, 72, 77, 77, 110, 110, 120, 120, 125, 125, 127, 127, 155, 155, 158, 158, 170, 170, 178, 178, 206, 206, 212, 212, 256, 256, 259, 259, 299, 299, 331, 331, 340, 340, 343, 343, 356, 356, 357, 357, 386, 386, 391, 391, 417, 417, 442, 442, 492, 492, 494, 494, 510, 510, 598, 598, 603, 603, 619, 619, 629, 629, 725, 725], "q = (1, 0, 1/2) ≡ (0, 1, 1/2)": [34, 34, 90, 90, 98, 98, 100, 100, 108, 108, 121, 121, 140, 140, 141, 141, 145, 145, 178, 178, 193, 193, 204, 204, 217, 217, 250, 250, 268, 268, 292, 292, 319, 319, 327, 327, 332, 332, 350, 350, 376, 376, 391, 391, 400, 400, 407, 407, 412, 412, 481, 481, 504, 504, 513, 513, 562, 562, 597, 597, 634, 634, 659, 659, 725, 725], "q = (1/2, 1/2, 0)": [51, 55, 68, 73, 75, 79, 91, 111, 113, 117, 117, 129, 129, 135, 136, 141, 154, 159, 160, 166, 183, 196, 199, 204, 218, 245, 246, 266, 275, 280, 289, 293, 297, 311, 312, 331, 340, 350, 358, 362, 366, 366, 367, 379, 392, 407, 415, 418, 422, 437, 471, 488, 499, 511, 526, 542, 543, 567, 568, 615, 627, 629, 667, 688, 693, 730], "q = (1/2, 1/2, 1/2)": [56, 56, 79, 79, 93, 93, 99, 99, 104, 104, 128, 128, 138, 138, 148, 148, 155, 155, 174, 174, 192, 192, 197, 197, 203, 203, 259, 259, 272, 272, 296, 296, 309, 309, 331, 331, 335, 335, 358, 358, 372, 372, 388, 388, 391, 391, 411, 411, 421, 421, 488, 488, 500, 500, 520, 520, 575, 575, 608, 608, 614, 614, 657, 657, 724, 724]}, "dispersion_cm-1": {"(ζ, 0, 0)": {"ζ = 0": [0, 0, 0, 32, 62, 89, 94, 97, 99, 124, 127, 132, 132, 140, 148, 154, 166, 171, 178, 180, 182, 188, 196, 196, 224, 236, 244, 252, 265, 280, 283, 284, 299, 326, 327, 330, 338, 346, 346, 355, 359, 365, 375, 376, 392, 402, 430, 430, 444, 446, 458, 487, 495, 502, 531, 542, 561, 562, 575, 603, 614, 640, 664, 686, 686, 733], "ζ = 1/2*": [57, 58, 67, 70, 71, 83, 92, 108, 109, 112, 120, 121, 125, 139, 142, 142, 155, 155, 168, 179, 180, 182, 200, 208, 215, 243, 249, 264, 270, 273, 275, 293, 310, 317, 330, 333, 345, 347, 351, 360, 362, 365, 367, 368, 405, 409, 416, 419, 422, 436, 471, 480, 495, 510, 529, 544, 545, 560, 574, 594, 629, 658, 666, 681, 689, 730], "ζ = 1": [23, 52, 63, 88, 91, 92, 98, 100, 101, 108, 114, 126, 131, 131, 141, 142, 151, 162, 169, 172, 175, 186, 198, 201, 231, 235, 241, 272, 273, 280, 286, 287, 303, 307, 328, 338, 344, 348, 355, 358, 362, 364, 376, 387, 392, 400, 401, 414, 419, 439, 474, 490, 493, 495, 529, 529, 536, 559, 579, 586, 632, 669, 676, 680, 692, 728]}, "(0, ζ, 0)": {"ζ = 0": [0, 0, 0, 27, 32, 89, 96, 97, 99, 124, 127, 132, 132, 132, 148, 154, 157, 166, 171, 180, 182, 188, 190, 208, 224, 236, 244, 253, 265, 278, 283, 290, 326, 327, 330, 338, 345, 346, 346, 355, 364, 365, 375, 376, 377, 392, 430, 438, 443, 444, 458, 472, 487, 517, 526, 531, 561, 562, 575, 614, 626, 640, 664, 680, 686, 733], "ζ = 1/2*": [28, 37, 56, 56, 91, 92, 93, 98, 101, 116, 119, 121, 127, 139, 142, 142, 144, 154, 157, 181, 181, 192, 204, 211, 222, 236, 249, 260, 273, 283, 283, 291, 304, 316, 332, 336, 347, 349, 354, 358, 360, 362, 370, 371, 383, 404, 419, 425, 433, 438, 467, 474, 493, 513, 525, 537, 543, 560, 578, 596, 625, 666, 668, 678, 689, 731], "ζ = 1": [23, 52, 63, 88, 91, 92, 98, 100, 101, 108, 114, 126, 131, 131, 141, 142, 151, 162, 169, 172, 175, 186, 198, 201, 231, 235, 241, 272, 273, 280, 286, 287, 303, 307, 328, 338, 344, 348, 355, 358, 362, 364, 376, 387, 392, 400, 401, 414, 419, 439, 474, 490, 493, 495, 529, 529, 536, 559, 579, 586, 632, 669, 676, 680, 692, 728]}, "(0, 0, ζ)": {"ζ = 0": [0, 0, 0, 27, 32, 89, 94, 97, 100, 124, 127, 132, 132, 132, 150, 154, 157, 167, 171, 178, 180, 182, 188, 196, 224, 236, 252, 252, 278, 283, 284, 299, 310, 326, 327, 333, 338, 345, 346, 355, 365, 375, 376, 377, 392, 402, 430, 443, 444, 446, 458, 487, 495, 499, 517, 531, 561, 575, 603, 603, 614, 626, 640, 686, 687, 733], "ζ = 1/4*": [25, 33, 41, 42, 68, 90, 99, 100, 102, 120, 125, 128, 133, 133, 155, 156, 163, 164, 170, 176, 177, 177, 189, 196, 221, 239, 241, 250, 272, 278, 295, 295, 321, 327, 332, 335, 343, 348, 348, 353, 363, 366, 377, 379, 391, 405, 422, 425, 442, 443, 479, 488, 498, 498, 506, 525, 576, 588, 604, 604, 611, 627, 635, 654, 711, 732], "ζ = 1/2": [31, 31, 72, 72, 77, 77, 110, 110, 120, 120, 125, 125, 127, 127, 155, 155, 158, 158, 170, 170, 178, 178, 206, 206, 212, 212, 256, 256, 259, 259, 299, 299, 331, 331, 340, 340, 343, 343, 356, 356, 357, 357, 386, 386, 391, 391, 417, 417, 442, 442, 492, 492, 494, 494, 510, 510, 598, 598, 603, 603, 619, 619, 629, 629, 725, 725]}}, "density_of_states": {"bin_width_cm-1": 40, "percent_of_modes": [1, 5, 10, 11, 8, 4, 6, 6, 9, 8, 7, 1, 6, 3, 4, 4, 3, 2, 2]}, "mean_frequency_cm-1": 320, "mean_frequency_by_element_cm-1": {"Nd": 138, "Sb": 240, "O": 410}, "debye_temperature_of_the_mean_frequency_K": 615, "widest_gap_cm-1": 12, "branch_groups": [{"branches": 50, "range_cm-1": [0, 446], "kinetic_energy_percent": {"O": 53, "Nd": 36, "Sb": 11}}, {"branches": 16, "range_cm-1": [458, 733], "kinetic_energy_percent": {"O": 96}}], "zero_point_energy_meV_per_atom": 59.6, "vibrational_free_energy_meV_per_atom": {"50 K": 59, "100 K": 57, "200 K": 46, "298 K": 27, "600 K": -68, "1000 K": -251}, "vibrational_entropy_J_per_K_mol_atoms": {"50 K": 1.9, "100 K": 6.2, "200 K": 14.9, "298 K": 22.2, "600 K": 37.5, "1000 K": 49.8}, "isochoric_heat_capacity_J_per_K_mol_atoms": {"50 K": 3.8, "100 K": 9.0, "200 K": 16.3, "298 K": 19.9, "600 K": 23.4, "1000 K": 24.4}, "isochoric_specific_heat_at_298_K_J_per_g_K": 0.329, "mean_on_site_force_constant_N_per_m": {"Nd": 209, "Sb": 553, "O": 183}, "rms_displacement_along_one_axis_at_298_K_Å": {"Nd": 0.079, "Sb": 0.053, "O": 0.086}, "rms_displacement_along_one_axis_at_0_K_Å": {"Nd": 0.033, "Sb": 0.028, "O": 0.057}, "rms_displacement_by_axis_at_298_K_Å": {"Nd": {"a": 0.1, "b": 0.068, "c": 0.065}, "Sb": {"a": 0.056, "b": 0.052, "c": 0.05}, "O": {"a": 0.096, "b": 0.085, "c": 0.076}}}, "ground_state": {"method": "r²SCAN", "program": "our DFT code", "energy_above_hull_meV_per_atom": 0, "magnetic_order_without_4f_moments": "none"}, "notes_on_the_results": {"notes": ["The optical frequencies at Γ are without the shift of the longitudinal modes, which takes none above the highest.", "The zone's boundary is listed only where a wave doubles the cell. The softest mode there has 94% of its kinetic energy on Nd, and moves the atoms mostly along a. Nd moves furthest."]}, "run_times": {"this_property": ["Our DFT code, r²SCAN single point (22 atoms, 4×4×4 k-mesh): 27 s on 4 vCPUs (AMD EPYC).", "Our DFT code, r²SCAN single point, 92 runs: from 14 s (22 atoms, 4×4×4 k-mesh) to 56 s (44 atoms, 32 k-points) on 16 vCPUs (AMD EPYC), summing to 55 min.", "Our DFT code, r²SCAN DFPT permittivity and Born charges with their ground state (22 atoms, 36 k-points, 144-point k-mesh for the field's response in a reduced basis): 2.9 min on 16 vCPUs (AMD EPYC).", "phonopy, phonon spectrum and thermal properties from given force constants (22 atoms): 5 s on 4 vCPUs (AMD EPYC).", "phonopy, phonon density of states from given force constants (22 atoms): 3 s on 4 vCPUs (AMD EPYC).", "phonopy, phonon dispersion from given force constants (22 atoms): 2 s on 4 vCPUs (AMD EPYC).", "Together these used 15 vCPU-hours."]}}